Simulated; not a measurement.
{"formula": "Ba5Ru2O9Br2", "space_group": "P6_3/mmc", "property": "Mössbauer parameters", "of": {"nucleus": "99Ru"}, "method": {"name": "r²SCAN", "program": "dft", "known_error": "In our tests its isomer shifts missed 11 measured ones by 0.06 mm/s on average, of a range of 1.9."}, "notes": ["The parameters are for atoms at rest. Velocities are for the γ ray of 89.4 keV. The coupling is eQVzz, for the excited level's tabulated quadrupole moment Q of +231 mb (Stone, IAEA, INDC(NDS)-0833, 2021).", "The hyperfine field rests on the calculated magnetic order, leaves out its orbital and dipolar parts, which can be as large, and isn't given as a value. In our tests on two oxides, with parallel spins, it was 0.9 and 2.9 times the measured one.", "The isomer shift is against Ru metal, from the density at the nucleus by a straight line that is fitted to the measured shifts of 11 sites. Four of those are complex ions, which we calculated in salts of our own choice. We haven't compared this nucleus's calculated couplings with measured ones.", "The gradients are those of the magnetic state, whose order, uneven filling of the orbitals or slight distortion can give a site a gradient or an asymmetry that the structure's symmetry forbids.", "The gradient at Ru depends on how its open d shell is filled, which spin–orbit coupling, left out here, can change. In our tests on four salts of Fe with nearly degenerate d orbitals, the splittings were mostly 1.6 to 3 times too large.", "The remaining notes are on the crystal's structure and ground state.", "r²SCAN can choose the wrong magnetic order, or give one to a crystal that really has none."], "caution": "The crystal's structure or ground state is in some doubt; see the notes after the results.", "values": {"sites": {"Ru": {"isomer_shift_mm_per_s": 0.06, "quadrupole_coupling_mm_per_s": -0.07, "Vzz_1e21_V_per_m2": -0.95, "asymmetry": 0.09, "Vzz_axis": "along c", "contact_hyperfine_field_T": null}}}, "structure": {"cell": {"a": 5.847, "c": 25.781}, "sites": [["Ba", "2c", "1/3", "2/3", 0.25], ["Ba", "4f", "1/3", "2/3", 0.0873], ["Ba", "4f", "1/3", "2/3", 0.6735], ["Ru", "4e", 0, 0, 0.1955], ["O", "6h", 0.8493, 0.6986, 0.25], ["O", "12k", 0.1598, 0.3196, 0.1588], ["Br", "4f", "1/3", "2/3", 0.546]], "relaxed_in": "r²SCAN", "starting_structure": "a calculated one from the Materials Project"}, "ground_state": {"method": "r²SCAN", "program": "dft", "energy_above_hull_meV_per_atom": 0, "magnetic_order": "antiferromagnetic"}, "notes_on_the_results": {"notes": ["At Ru the calculation gives a contact hyperfine field of size 48.6 T.", "By Löwdin's projections, Ru's d orbitals hold 6.03 electrons, and dxy + dx²−y² − (dxz + dyz)/2 − dz² is −0.01, with z along the axis of Vzz. These counts move charge from anions to cations, so they compare only between sites with like neighbours, and to about 0.03 electron. A positive imbalance makes Vzz more positive, but uneven p orbitals, which aren't counted, often outweigh it.", "The remaining notes are on the crystal's structure and ground state.", "Against the structure on which the magnetic orders were first compared, the lowest one's relaxation shifts atoms by up to 0.13 Å.", "Without a U, the gap in r²SCAN of a compound with moments on an open d shell can be several times too narrow.", "The ground state leaves out spin–orbit coupling, which is strong on Ru, and can change or remove the moments, and with them the order and any gap."]}, "run_times": {"this_property": ["r²SCAN single point with electric field gradients (72 atoms, 30 k-points, spin-polarised): 3.6 min on 16 vCPUs (AMD EPYC).", "r²SCAN single point (72 atoms, 30 k-points, spin-polarised): 4.9 min on 16 vCPUs (AMD EPYC).", "Together these used 2.3 vCPU-hours."]}}